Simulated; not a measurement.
{"formula": "SrGe2O5", "space_group": "Cmce", "property": "refractive index and optical absorption", "method": {"name": "r²SCAN by independent particles, moved to HSE06's gap, without excitons, local fields, phonons or spin–orbit coupling", "program": "dft", "known_error": "In our tests on 54 crystals with direct gaps over 1.2 eV, it missed the refractive index measured below the gap by 3% on average, while Abbe numbers were about a quarter too high, and absorption near the edge was often only half the measured."}, "notes": ["The remaining notes are on the crystal's structure and ground state.", "The gap in r²SCAN is typically 20 to 30% too narrow, by our tests."], "values": {"refractive_index_at_long_wavelengths": 1.86, "electronic_permittivity": 3.44, "refractive_index_at_589_nm": 1.88, "refractive_index_at_589_nm_by_polarisation": {"along a": 1.89, "along b": 1.89, "along c": 1.87}, "birefringence_at_long_wavelengths": 0.019, "birefringence_at_589_nm": 0.02, "abbe_number": 49, "onset_of_direct_absorption_at_1_per_μm_eV": 4.45, "onset_above_band_gap_eV": 0.34, "onset_of_direct_absorption_at_10_per_μm_eV": 6.07, "direct_absorption_at_589_nm_per_μm": 0, "efficiency_of_an_ideal_solar_cell_0.5_μm_thick_by_direct_absorption_percent": 0.0}, "structure": {"cell": {"a": 5.463, "b": 9.726, "c": 13.768}, "sites": [["Sr", "8f", 0, 0.162, 0.0833], ["Ge", "8f", 0, 0.0052, 0.6365], ["Ge", "8f", 0, 0.1735, 0.8214], ["O", "8e", 0.25, 0.2501, 0.25], ["O", "8f", 0, 0.0046, 0.7623], ["O", "8f", 0, 0.1672, 0.4059], ["O", "16g", 0.2419, 0.0935, 0.9126]], "relaxed_in": "r²SCAN", "starting_structure": "a calculated one from the Open Quantum Materials Database"}, "ground_state": {"method": "r²SCAN", "program": "dft", "energy_above_hull_meV_per_atom": 19, "magnetic_order": "none"}, "notes_on_the_results": {"notes": ["Every transition is moved up by 1.15 eV, which makes the least direct gap 4.12 eV, as in HSE06. That is also its band gap.", "The transition across r²SCAN's least direct gap, at Γ, is forbidden or nearly so: its Kane energy 2|p|²/m is under 0.01 eV. The first transition at that point whose mean Kane energy is 1 eV or more lies 0.82 eV higher.", "Direct absorption that is under 1 per μm, but can still matter in a thick piece, begins at the least direct gap of 4.12 eV.", "Some polarisation reaches 1 per μm at 4.21 eV, and at 4.95 eV all of them do, a spread of 0.74 eV. By axis, it is first reached at 4.21 eV along a, 4.47 eV along b and 4.95 eV along c.", "The onsets share the error of HSE06's gap. In our tests on crystals other than halides to which it gave 4 to 6 eV, HSE06 missed 14 measured band gaps by 0.4 eV on average, nearly always too narrow, and 28 edges of absorption by as much, either way.", "The remaining notes are on the crystal's structure and ground state.", "Another structure of this formula, one built by analogy in space group P-1, lies 9 meV per atom below the crystal."]}, "run_times": {"this_property": ["HSE06 single point with band energies (32 atoms, 30 k-points, bands at 4 k-points): 55 s on 16 vCPUs (AMD EPYC).", "r²SCAN single point with independent-particle optics (32 atoms, 50 k-points, 241 bands, k·p interpolation between the k-points): 2.6 min on 4 vCPUs (AMD EPYC).", "r²SCAN single point with independent-particle optics (32 atoms, 50 k-points, 1 k-point for the optics, 67 empty bands): 36 s on 4 vCPUs (AMD EPYC).", "Together these used 28 vCPU-minutes."]}}